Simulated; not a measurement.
{"formula": "ZrCoPdZn", "space_group": "F-43m", "property": "altermagnetism and spin splitting", "method": {"name": "r²SCAN", "program": "dft", "known_error": "Its classing of a given order agreed with a second analysis for all 137 antiferromagnets in our tests, so it is as sure as the calculated order and structure."}, "notes": ["The remaining notes are on the crystal's structure and ground state.", "r²SCAN puts the magnetic metals Cr, Fe and Co too low in energy beside many of their compounds, so one that has been made can seem unstable, most of all where that element is among its competing phases.", "r²SCAN can give a metal moments that are too large, or that the real one lacks, and can choose the wrong order."], "structure": {"cell": {"a": 6.252}, "sites": [["Zr", "4a", 0, 0, 0], ["Co", "4c", 0.25, 0.25, 0.25], ["Pd", "4d", 0.75, 0.75, 0.75], ["Zn", "4b", 0.5, 0.5, 0.5]], "relaxed_in": "r²SCAN", "starting_structure": "a calculated one from the Open Quantum Materials Database"}, "values": {"is_altermagnet": false, "largest_spin_moment_within_a_sphere_μB": 1.57}, "ground_state": {"method": "r²SCAN", "program": "dft", "energy_above_hull_meV_per_atom": 38, "magnetic_order": "antiferromagnetic"}, "notes_on_the_results": {"notes": ["In the calculated order, spins are opposed in 2/3 of the Co–Co pairs at 4.42 Å and in none at 6.25 Å. The real crystal's pattern can be another.", "It isn't an altermagnet, since a translation takes one spin's atoms to the other's, which makes the two spins' bands the same at every k-point. None of the orders that were searched is one."]}}